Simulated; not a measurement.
{"formula": "Y2NiPt", "space_group": "P2_1/m", "property": "Bader charges", "method": {"name": "r²SCAN, with Bader's analysis of the density", "program": "our DFT code", "known_error": "In our tests on over 100 crystals, our DFT code's and VASP's mean charges of an element differed by 0.01 e in the median, and by about 0.3 e at most, in perchlorates, where our DFT code's match a calculation with all the electrons."}, "notes": ["Sites are numbered by element in the order of the structure's list, and are given only where an element's atoms differ by 0.05 e or more.", "A Bader charge is not an oxidation state: in a salt it's usually smaller, and in an alloy it also counts how the atoms share the space.", "Our own script averages the atoms' charges, and gives any maximum of the density on a bond between two like atoms of a non-metal or metalloid to those atoms.", "Electrons between the atoms, as in an electride, count as an atom's unless the density has a maximum there.", "The values leave out spin–orbit coupling."], "values": {"mean_charges_e": {"Y": 1.62, "Ni": -1.44, "Pt": -1.8}, "charges_of_unlike_sites_e": {"Y1": 1.65, "Y2": 1.59}, "mean_basin_volumes_Å3": {"Y": 16.1, "Ni": 23.6, "Pt": 29.0}}, "structure": {"cell": {"a": 5.537, "b": 4.322, "c": 7.088, "beta": 90.59}, "sites": [["Y", "2e", 0.1386, 0.25, 0.3143], ["Y", "2e", 0.3598, 0.25, 0.8223], ["Ni", "2e", 0.8824, 0.25, 0.9683], ["Pt", "2e", 0.656, 0.25, 0.4527]], "relaxed_in": "r²SCAN", "starting_structure": "a calculated one from the Open Quantum Materials Database"}, "ground_state": {"method": "r²SCAN", "program": "our DFT code", "energy_above_hull_meV_per_atom": 15, "magnetic_order": "none"}, "notes_on_the_results": {"notes": ["The remaining notes are on the crystal's structure and ground state.", "The crystal lies 15 meV per atom above another structure of this formula, one from Alexandria in space group P2_1/m too but with its atoms arranged differently."]}, "run_times": {"this_property": ["Our DFT code, r²SCAN single point with Bader charges (8 atoms, 540 k-points): 23 s on 16 vCPUs (Intel Xeon)."]}}